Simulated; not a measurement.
{"material": "amorphous SiO₂/largely crystalline HfO₂ with an oxide layer of 75% Ti and 25% Te", "family": "dipole layers between amorphous silica and largely crystalline hafnia", "design": {"dopant": "Ti", "codopant": "Te", "share": 25}, "added_cations_1e14_per_cm2": {"Te": 1.81, "Ti": 5.44}, "method": "Learned potentials made this structure. NEP89 quenched the two films, and PET-MAD relaxed them, and then, with every mass set to 25 u, melted the middle of the stack at 5000 K, held it at 3200 K for 4.5 ps, cooled it to 1400 K in 9 ps and then to 100 K, and relaxed it. r²SCAN at 500 eV (PAW, Γ point, dipole correction) then relaxed it for up to 12 steps, towards 0.12 eV/Å. Atoms tagged 0 stayed where the potentials put them, and those tagged 2 moved as one body. The undoped stacks' and crystalline oxides' values were calculated beforehand in the DFT code, with the same PAW files. A threshold shift is the vacuum step of a blank, which is the same stack with a layer of HfO₂, less this stack's.", "check_against_measurements": "This method missed its check: for six elements, differences between mean shifts were 0.32 V off, where 0.25 was allowed and predicting no change gives 0.44. That supports a large change's direction, and not its size. The other quantities are unchecked. No measured shift was compared for Te. Measured with Ti alone, in other stacks: about +0.25 V for 1 nm of its oxide (Maeng et al., Applied Physics Letters 96, 082905, 2010).", "limits": "There is no silicon channel, gate metal or fixed charge, and the layer was put at the interface by hand. The potentials have no explicit long-range electrostatics. PET-MAD's energies favour large dipoles more than r²SCAN's do, so it probably exaggerates differences between layers. The slab's free faces can set its gap. The melt's height is fixed by an assumed volume for each oxide, which the added thickness mostly repeats.", "note": "This is one small glass. Its step scatters from glass to glass by 0.6 to 1.2 V, depending on the layer, so only the mean of many is a prediction. A state's shares are as the DFT code divides it among the atoms, and another division would give other shares.", "zero_of_the_shifts": "The blank only adds HfO₂ to HfO₂, which should shift nothing, yet its vacuum step lies 0.26 ± 0.05 V from that of the stack with no layer, for an unknown cause. So the zero of these shifts is unsure by about that much, and those from the blank were mostly more negative than the measured ones.", "threshold_shift_of_all_cells_V": {"mean": -0.373, "standard_error": 0.063, "cells": 126, "mean_from_the_stack_with_no_layer": -0.104}, "r2SCAN": {"vacuum_step_hafnia_less_silica_eV": -1.388, "slab_gap_eV": 3.528, "highest_filled_state_shares": {"O": 0.94, "Si": 0.0, "Hf": 0.03, "Ti": 0.02, "Te": 0.0}, "lowest_empty_state_shares": {"O": 0.21, "Si": 0.02, "Hf": 0.01, "Ti": 0.76, "Te": 0.0}, "threshold_shift_V": -0.289, "largest_force_left_eV_per_angstrom": 0.102, "dopants": {"Te": {"effective_coordination_number": 3.53, "oxygen_bond_angstrom": 1.938, "share_of_its_oxygens_on_Si": 0.25, "share_of_its_oxygens_on_Hf": 0.75}, "Ti": {"effective_coordination_number": 4.06, "oxygen_bond_angstrom": 1.842, "share_of_its_oxygens_on_Si": 0.43, "share_of_its_oxygens_on_Hf": 0.48}}, "Si_O_Si_bridges": 42, "oxygens_on_one_Si": 12, "O_O_bonds": 0}, "structure_from_the_learned_potentials": {"cell_angstrom": [10.5, 10.5, 29.0], "elements": "O O O O Si O O Si Si Si O O Si O O O O Si Si O O O O O Si Si O Si O O O O O Si Si Si O Si Si Si Si O O O O O O Si O O O O O O O O O O Si Si Si O O Si O O Si O O O Si O O O Hf O O Hf O O O Hf O O Hf O Hf Hf O O O O Hf Hf Hf O O O Hf Hf O O O O O O O Hf Hf Hf Hf O O Hf Hf O O O O Hf O O Hf Hf O Hf O Hf O O O Hf O O O O O O Hf O O O O O Ti O O Te O Ti O O O O Te O Ti O O O Ti O O O Ti Ti O O", "tags": "010010111110011101101110100110101000000001110010011010100001000001101110212112121222212221121112211222222211111112221111121121121212121222221211111111111111111111111111", "positions_angstrom": [[6.782, 2.084, 7.385], [8.986, 8.591, 10.465], [2.41, 1.189, 8.182], [6.141, 0.869, 5.146], [0.939, 6.36, 11.965], [6.708, 7.78, 6.414], [7.484, 9.807, 14.416], [10.456, 2.058, 10.828], [10.346, 5.013, 9.662], [6.456, 0.472, 13.782], [3.127, 3.588, 12.531], [4.824, 8.987, 5.266], [7.979, 6.825, 6.832], [5.294, 2.422, 11.768], [4.667, 6.248, 9.61], [1.083, 5.636, 10.526], [10.348, 5.186, 8.067], [2.432, 0.49, 9.664], [8.324, 7.283, 9.766], [9.706, 1.882, 7.788], [1.39, 1.329, 10.583], [5.749, 0.022, 12.359], [9.053, 5.881, 10.164], [5.014, 4.557, 7.582], [5.238, 0.942, 11.112], [10.426, 5.354, 6.452], [1.465, 5.712, 6.0], [2.655, 3.082, 14.012], [2.081, 9.44, 9.262], [2.702, 5.34, 8.278], [10.29, 3.459, 10.032], [10.083, 3.88, 5.895], [10.212, 2.436, 12.388], [9.359, 0.531, 8.622], [7.016, 2.098, 5.772], [4.957, 0.007, 5.874], [5.346, 5.989, 5.324], [6.513, 0.741, 8.242], [1.21, 9.049, 7.906], [5.143, 7.518, 5.934], [9.977, 2.309, 6.241], [6.87, 7.09, 10.475], [8.955, 9.213, 19.288], [1.273, 3.835, 14.456], [9.336, 6.486, 5.956], [7.905, 10.429, 8.261], [3.79, 0.49, 10.542], [2.366, 6.455, 7.151], [0.948, 1.643, 5.906], [2.472, 9.163, 13.656], [6.164, 0.99, 9.789], [7.331, 5.355, 7.021], [2.328, 6.318, 12.771], [8.602, 1.874, 5.432], [3.959, 3.743, 9.998], [1.222, 7.476, 7.696], [6.362, 3.542, 5.372], [3.753, 7.246, 6.797], [2.174, 0.802, 6.586], [5.435, 6.536, 11.004], [5.979, 4.816, 6.302], [10.334, 9.829, 8.181], [5.356, 10.391, 7.471], [4.13, 4.898, 8.899], [1.809, 9.721, 6.558], [0.075, 0.293, 17.729], [4.422, 3.752, 11.574], [3.577, 0.885, 5.766], [9.393, 1.019, 10.162], [5.359, 5.079, 11.796], [9.733, 8.729, 11.903], [8.545, 7.534, 8.152], [7.667, 5.535, 22.028], [9.421, 6.868, 20.287], [2.415, 6.654, 22.325], [10.324, 9.774, 15.234], [8.672, 4.265, 14.375], [9.417, 1.403, 22.326], [3.873, 3.48, 15.02], [7.665, 8.062, 21.836], [0.454, 8.017, 17.75], [4.165, 4.071, 23.425], [4.157, 2.814, 21.842], [5.916, 8.027, 23.788], [2.415, 1.406, 22.326], [5.343, 9.048, 16.541], [5.917, 6.653, 22.32], [4.164, 9.32, 23.423], [2.418, 5.22, 23.854], [9.725, 1.795, 15.19], [6.754, 3.913, 16.463], [0.662, 8.061, 21.838], [7.266, 3.716, 19.907], [8.095, 5.48, 16.804], [4.15, 5.687, 19.329], [5.918, 5.219, 23.848], [0.663, 2.812, 21.843], [2.432, 1.475, 20.231], [4.159, 2.246, 19.506], [5.916, 1.403, 22.324], [9.416, 2.776, 23.796], [2.413, 8.028, 23.794], [5.915, 10.467, 23.851], [2.416, 10.469, 23.852], [4.165, 0.288, 22.032], [7.665, 2.811, 21.84], [0.55, 5.491, 18.929], [7.659, 0.31, 19.375], [7.654, 7.528, 19.557], [0.75, 7.465, 19.596], [4.142, 8.964, 19.735], [4.584, 2.32, 17.462], [8.143, 7.505, 17.6], [0.665, 9.316, 23.423], [7.666, 9.316, 23.421], [9.416, 10.466, 23.853], [7.967, 2.438, 18.646], [6.414, 6.424, 16.002], [5.801, 6.659, 20.216], [4.513, 0.293, 16.603], [9.428, 1.061, 20.257], [7.666, 0.286, 22.034], [9.457, 9.059, 17.103], [9.407, 1.976, 17.24], [9.415, 8.024, 23.791], [0.789, 0.528, 19.586], [1.943, 9.311, 19.737], [7.667, 4.069, 23.421], [6.285, 9.254, 19.653], [9.415, 5.218, 23.85], [0.55, 2.522, 18.506], [0.666, 4.068, 23.427], [6.048, 1.577, 20.206], [5.915, 2.779, 23.792], [2.874, 3.971, 19.12], [0.666, 0.285, 22.033], [0.668, 5.533, 22.034], [2.414, 2.778, 23.798], [9.418, 6.652, 22.321], [4.157, 8.063, 21.838], [7.744, 5.337, 18.875], [4.165, 5.537, 22.033], [5.355, 4.01, 19.645], [2.585, 6.703, 20.206], [9.003, 0.253, 14.041], [0.633, 7.937, 11.743], [4.198, 0.197, 18.722], [8.524, 6.167, 13.626], [8.874, 7.978, 13.033], [3.434, 7.641, 13.305], [9.904, 10.218, 12.507], [4.354, 5.348, 17.301], [4.749, 7.606, 11.998], [2.653, 10.366, 16.179], [1.243, 4.19, 17.844], [2.2, 1.496, 14.04], [1.654, 10.362, 14.711], [3.976, 7.148, 14.919], [9.112, 6.631, 15.356], [8.059, 0.283, 17.375], [10.087, 3.256, 14.014], [9.679, 4.035, 16.986], [5.372, 0.896, 14.895], [7.699, 1.492, 13.471], [4.992, 3.83, 16.437], [4.954, 7.262, 16.456], [4.176, 7.586, 18.345], [10.25, 5.602, 12.836]]}, "structure_after_r2SCAN": {"cell_angstrom": [10.5, 10.5, 29.0], "elements": "O O O O Si O O Si Si Si O O Si O O O O Si Si O O O O O Si Si O Si O O O O O Si Si Si O Si Si Si Si O O O O O O Si O O O O O O O O O O Si Si Si O O Si O O Si O O O Si O O O Hf O O Hf O O O Hf O O Hf O Hf Hf O O O O Hf Hf Hf O O O Hf Hf O O O O O O O Hf Hf Hf Hf O O Hf Hf O O O O Hf O O Hf Hf O Hf O Hf O O O Hf O O O O O O Hf O O O O O Ti O O Te O Ti O O O O Te O Ti O O O Ti O O O Ti Ti O O", "tags": "010010111110011101101110100110101000000001110010011010100001000001101110212112121222212221121112211222222211111112221111121121121212121222221211111111111111111111111111", "positions_angstrom": [[6.782, 2.084, 7.385], [9.101, 8.568, 10.408], [2.41, 1.189, 8.182], [6.141, 0.869, 5.146], [1.123, 6.253, 11.877], [6.708, 7.78, 6.414], [7.727, 9.692, 14.21], [10.494, 2.035, 10.821], [10.396, 4.968, 9.65], [6.693, 0.364, 13.632], [3.197, 3.517, 12.457], [4.824, 8.987, 5.266], [7.979, 6.825, 6.832], [5.354, 2.354, 11.783], [4.682, 6.234, 9.63], [1.205, 5.498, 10.456], [10.348, 5.186, 8.067], [2.463, 0.476, 9.656], [8.407, 7.259, 9.752], [9.706, 1.882, 7.788], [1.433, 1.339, 10.561], [5.884, -0.067, 12.263], [9.165, 5.889, 10.197], [5.014, 4.557, 7.582], [5.279, 0.891, 11.094], [10.426, 5.354, 6.452], [1.465, 5.712, 6.0], [2.866, 2.906, 13.93], [2.092, 9.432, 9.256], [2.702, 5.34, 8.278], [10.261, 3.426, 10.032], [10.083, 3.88, 5.895], [10.333, 2.41, 12.4], [9.359, 0.531, 8.622], [7.016, 2.098, 5.772], [4.957, 0.007, 5.874], [5.346, 5.989, 5.324], [6.513, 0.741, 8.242], [1.21, 9.049, 7.906], [5.143, 7.518, 5.934], [9.977, 2.309, 6.241], [6.957, 7.029, 10.432], [9.36, 8.786, 19.04], [1.509, 3.663, 14.46], [9.336, 6.486, 5.956], [7.905, 10.429, 8.261], [3.82, 0.451, 10.542], [2.366, 6.455, 7.151], [0.948, 1.643, 5.906], [2.714, 8.968, 13.552], [6.175, 1.022, 9.769], [7.331, 5.355, 7.021], [2.528, 6.182, 12.644], [8.602, 1.874, 5.432], [4.024, 3.702, 9.962], [1.222, 7.476, 7.696], [6.362, 3.542, 5.372], [3.753, 7.246, 6.797], [2.174, 0.802, 6.586], [5.543, 6.463, 10.975], [5.979, 4.816, 6.302], [10.334, 9.829, 8.181], [5.356, 10.391, 7.471], [4.13, 4.898, 8.899], [1.809, 9.721, 6.558], [0.453, -0.102, 17.505], [4.506, 3.69, 11.526], [3.577, 0.885, 5.766], [9.414, 1.005, 10.168], [5.47, 4.998, 11.743], [9.958, 8.653, 11.778], [8.545, 7.534, 8.152], [8.134, 5.093, 21.786], [9.887, 6.437, 20.041], [2.882, 6.212, 22.083], [10.606, 9.587, 15.019], [8.941, 4.289, 14.49], [9.884, 0.96, 22.084], [4.143, 3.224, 14.869], [8.132, 7.619, 21.594], [0.804, 7.616, 17.492], [4.632, 3.628, 23.183], [4.624, 2.372, 21.6], [6.382, 7.584, 23.546], [2.882, 0.963, 22.084], [5.693, 8.685, 16.186], [6.384, 6.21, 22.078], [4.632, 8.877, 23.181], [2.885, 4.778, 23.613], [9.948, 1.601, 15.04], [7.187, 3.509, 16.337], [1.129, 7.618, 21.597], [7.723, 3.37, 19.71], [8.502, 5.126, 16.546], [4.613, 5.266, 19.091], [6.386, 4.776, 23.606], [1.13, 2.369, 21.602], [2.894, 1.042, 19.993], [4.616, 1.834, 19.301], [6.383, 0.961, 22.083], [9.883, 2.333, 23.554], [2.88, 7.585, 23.552], [6.382, 10.025, 23.609], [2.884, 10.027, 23.61], [4.632, -0.154, 21.791], [8.132, 2.368, 21.599], [1.097, 5.107, 18.662], [8.087, -0.112, 19.177], [8.094, 7.11, 19.346], [1.198, 7.056, 19.326], [4.594, 8.523, 19.523], [4.979, 1.937, 17.266], [8.392, 7.145, 17.38], [1.132, 8.874, 23.181], [8.133, 8.873, 23.18], [9.883, 10.023, 23.611], [8.426, 2.057, 18.503], [6.823, 6.014, 15.616], [6.262, 6.213, 19.988], [4.86, -0.075, 16.433], [9.89, 0.616, 20.018], [8.133, -0.156, 21.792], [9.798, 8.637, 16.836], [9.812, 1.601, 17.102], [9.882, 7.582, 23.549], [1.241, 0.118, 19.327], [2.365, 8.89, 19.458], [8.134, 3.627, 23.179], [6.708, 8.83, 19.472], [9.882, 4.776, 23.608], [1.021, 2.126, 18.282], [1.133, 3.625, 23.186], [6.484, 1.14, 19.985], [6.382, 2.336, 23.551], [3.335, 3.569, 18.896], [1.133, -0.158, 21.791], [1.135, 5.091, 21.792], [2.881, 2.336, 23.556], [9.885, 6.21, 22.079], [4.624, 7.621, 21.597], [8.205, 4.937, 18.623], [4.632, 5.095, 21.792], [5.816, 3.597, 19.443], [3.079, 6.341, 19.956], [9.247, 0.147, 13.864], [0.822, 7.82, 11.596], [4.654, -0.234, 18.507], [8.771, 6.156, 13.575], [9.108, 7.927, 12.931], [3.645, 7.431, 13.296], [10.188, 10.144, 12.35], [4.87, 4.94, 17.089], [4.949, 7.538, 12.018], [2.971, 10.132, 16.038], [1.724, 3.77, 17.595], [2.406, 1.328, 13.929], [1.913, 10.174, 14.607], [4.176, 6.774, 14.869], [9.489, 6.638, 15.25], [8.45, -0.097, 17.176], [10.301, 3.18, 14.051], [10.162, 3.68, 16.794], [5.681, 0.782, 14.81], [7.925, 1.382, 13.294], [5.426, 3.41, 16.214], [5.391, 6.882, 16.216], [4.682, 7.182, 18.097], [10.462, 5.527, 12.8]]}, "run_times": ["melt and quench of 2 cells with the learned potential PET-MAD, 64 runs (168 atoms): 2,744 to 5,994 s each on 4 vCPUs (AMD EPYC, Intel Xeon).", "r²SCAN relaxation, 128 runs (168 atoms): 97 to 1,153 s each on 16 vCPUs (AMD EPYC, Intel Xeon).", "HSE06 single point, 4 runs (168 atoms): 422 to 689 s each on 16 vCPUs (AMD EPYC, Intel Xeon)."]}